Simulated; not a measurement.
{"formula": "Ba2Pt2Au", "space_group": "C2/c", "property": "Mössbauer parameters", "of": {"nucleus": "197Au"}, "method": {"name": "r²SCAN", "program": "dft", "known_error": "Those of linear gold(I) were 11 to 38% too small, and those of square-planar gold(III) up to 1.9 mm/s off, most of all where the measured one is near zero."}, "notes": ["Spin–orbit coupling is left out, which can move the gradients at and beside Pt and Au. In our tests it moved some heavy elements' by next to nothing, and Bi's in Bi₂Se₃ by over half.", "The line was fitted to shifts from −1.47 to +2.45 mm/s, so one outside that range may be further off."], "values": {"sites": {"Au": {"isomer_shift_mm_per_s": null, "quadrupole_splitting_mm_per_s": -3.31, "Vzz_1e21_V_per_m2": -31.2, "asymmetry": 0.06, "Vzz_axis": "along c"}}}, "structure": {"cell": {"a": 9.998, "b": 5.988, "c": 8.942, "beta": 103.77}, "sites": [["Ba", "8f", 0.1503, 0.1418, 0.1535], ["Pt", "8f", 0.132, 0.3649, 0.5055], ["Au", "4e", 0, 0.6468, 0.25]], "relaxed_in": "r²SCAN", "starting_structure": "a calculated one from the Alexandria database"}, "ground_state": {"method": "r²SCAN", "program": "dft", "energy_above_hull_meV_per_atom": 57, "magnetic_order": "none"}, "notes_on_the_results": {"notes": ["The parameters are for atoms at rest. Velocities are for the γ ray of 77.3 keV. The splitting has the sign of eQVzz, for the ground level's tabulated quadrupole moment Q of +547 mb (Stone, IAEA, INDC(NDS)-0833, 2021).", "At Au the isomer shift comes out as +4.50 mm/s.", "By Löwdin's projections in the DFT code, Au's d orbitals hold 9.69 electrons, and dxy + dx²−y² − (dxz + dyz)/2 − dz² is +0.02, with z along the axis of Vzz. These counts move charge from anions to cations, so they compare only between sites with like neighbours, and to about 0.03 electron. A positive imbalance makes Vzz more positive, but uneven p orbitals, which aren't counted, often outweigh it.", "The isomer shift is against a source in Pt, from the density at the nucleus by a straight line that is fitted to the measured shifts of 12 sites. It misses those by nearly a fifth of their range, so the shift isn't given as a value."]}, "run_times": {"this_property": ["r²SCAN single point with electric field gradients (10 atoms, 1,568 k-points): 66 s on 16 vCPUs (Intel Xeon).", "r²SCAN single point with electric field gradients on a coarser k-mesh as a check (10 atoms, 726 k-points): 70 s on 4 vCPUs (Intel Xeon).", "r²SCAN single point (10 atoms, 405 k-points): 24 s on 16 vCPUs (Intel Xeon).", "Together these used 29 vCPU-minutes."]}}